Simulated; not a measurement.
{"material": "amorphous SiO₂/largely crystalline HfO₂ with an oxide layer of 75% P and 25% Y", "family": "dipole layers between amorphous silica and largely crystalline hafnia", "design": {"dopant": "P", "codopant": "Y", "share": 25}, "added_cations_1e14_per_cm2": {"P": 5.44, "Y": 1.81}, "method": "Learned potentials made this structure. NEP89 quenched the two films, and PET-MAD relaxed them, and then, with every mass set to 25 u, melted the middle of the stack at 5000 K, held it at 3200 K for 4.5 ps, cooled it to 1400 K in 9 ps and then to 100 K, and relaxed it. r²SCAN at 500 eV (PAW, Γ point, dipole correction) then relaxed it for up to 12 steps, towards 0.12 eV/Å. Atoms tagged 0 stayed where the potentials put them, and those tagged 2 moved as one body. The undoped stacks' and crystalline oxides' values were calculated beforehand in the DFT code, with the same PAW files. A threshold shift is the vacuum step of a blank, which is the same stack with a layer of HfO₂, less this stack's. Each film's order is measured by the strongest Bragg peak of its outermost 12 cations, which is 1 in a perfect crystal. With only that many atoms, even a glass has a sizeable peak by chance. They are mostly atoms that are held during the melt, so either film can be less ordered nearer the layer. A cell counts only if a chain of bonds to oxygen joins the silica to the hafnia. By our own rule, a bond is within 1.25 times the sum of two covalent radii, or 3.1 Å for Ag, Cd, Hg, Tl, Pb, Bi and Po. This test wasn't applied to the blank's cells, or to those of the check against measurements. In trials with P alone, no chain of bonds joined the silica to the hafnia in 3 of 16 cells. The shift of such a cell is that of two separate faces with the oxide between them, and not of a bonded gate stack.", "check_against_measurements": "This method missed its check: for six elements, differences between mean shifts were 0.32 V off, where 0.25 was allowed and predicting no change gives 0.44. That supports a large change's direction, and not its size. The other quantities are unchecked. No measured shift was compared for P. Measured with Y alone, in other stacks: −0.14 V for 0.1 nm of its oxide, and −0.22 V for 0.7 nm (Zheng et al., IEEE Transactions on Electron Devices, 2022).", "limits": "There is no silicon channel, gate metal or fixed charge, and the layer was put at the interface by hand. The potentials have no explicit long-range electrostatics. PET-MAD's energies favour large dipoles more than r²SCAN's do, so it probably exaggerates differences between layers. The slab's free faces can set its gap. The melt's height is fixed by an assumed volume for each oxide, which the added thickness mostly repeats.", "zero_of_the_shifts": "The blank only adds HfO₂ to HfO₂, which should shift nothing, yet its vacuum step lies 0.26 ± 0.05 V from that of the stack with no layer, for an unknown cause. So the zero of these shifts is unsure by about that much, and those from the blank were mostly more negative than the measured ones.", "threshold_shift_of_all_cells_V": {"mean": -0.42, "standard_error": 0.111, "cells": 114, "mean_from_the_stack_with_no_layer": -0.139}, "r2SCAN": {"vacuum_step_hafnia_less_silica_eV": -0.304, "slab_gap_eV": 4.096, "highest_filled_state_shares": {"Si": 0.0, "O": 0.94, "Hf": 0.06, "P": 0.0, "Y": 0.0}, "lowest_empty_state_shares": {"Si": 0.06, "O": 0.46, "Hf": 0.48, "P": 0.0, "Y": 0.0}, "threshold_shift_V": -0.548, "largest_force_left_eV_per_angstrom": 0.099, "dopants": {"P": {"effective_coordination_number": 3.94, "oxygen_bond_angstrom": 1.536, "share_of_its_oxygens_on_Si": 0.13, "share_of_its_oxygens_on_Hf": 0.61}, "Y": {"effective_coordination_number": 4.89, "oxygen_bond_angstrom": 2.223, "share_of_its_oxygens_on_Si": 0.3, "share_of_its_oxygens_on_Hf": 0.2}}, "strongest_Bragg_peak_of_the_outermost": {"Hf": 1.0, "Si": 0.66}, "fewest_bonds_to_cut_to_part_the_films": 5, "Si_O_Si_bridges": 45, "oxygens_on_one_Si": 6, "O_O_bonds": 0}, "structure_from_the_learned_potentials": {"cell_angstrom": [10.5, 10.5, 30.0], "elements": "Si O Si O O O O O O Si O O O O Si Si O Si O Si O O O O Si O Si Si O O Si O O Si Si Si O O O Si O Si O O O Si Si Si Si O O O O O O O O O O O Si Si O O Si O O Si O O O O O O O Hf Hf O O Hf O O O Hf O O Hf O Hf O O Hf O Hf O O Hf Hf O O Hf O O Hf O O O O Hf Hf Hf O O O O O Hf O Hf O O O O O O O O Hf Hf O O O Hf Hf Hf O O O O O O Hf Hf O O O O O O O P P O P O O O O P P O P O O Y O O Y O O", "tags": "00010100001101010001111001111001111101100101001000011001000111011110001111212111112121212121211111221211212122221112212222211211122122121222122211111111111111111111111111", "positions_angstrom": [[9.522, 5.212, 6.45], [1.116, 10.161, 7.661], [8.882, 2.516, 6.444], [2.072, 9.19, 11.426], [2.77, 6.05, 5.618], [2.822, 5.829, 14.701], [8.828, 3.955, 5.666], [6.67, 3.954, 9.016], [2.35, 8.626, 5.736], [1.227, 9.735, 6.071], [0.006, 8.424, 12.933], [7.967, 8.374, 12.567], [7.623, 1.512, 6.176], [4.259, 8.514, 10.006], [9.323, 7.994, 6.39], [3.173, 4.436, 9.233], [2.025, 3.406, 5.355], [4.542, 7.228, 8.901], [2.175, 1.933, 7.406], [3.408, 9.791, 10.714], [8.565, 1.105, 10.596], [0.586, 1.81, 9.376], [6.202, 6.865, 11.381], [5.944, 7.46, 8.082], [6.15, 8.318, 6.702], [4.083, 0.159, 11.94], [9.143, 9.212, 13.401], [9.84, 7.831, 9.519], [2.84, 0.316, 9.546], [8.635, 5.38, 7.818], [1.447, 2.0, 5.949], [7.101, 9.331, 10.343], [6.167, 2.162, 10.819], [7.447, 7.937, 11.099], [9.152, 1.603, 12.035], [0.326, 3.184, 10.237], [1.71, 0.561, 5.228], [4.174, 3.192, 9.525], [3.843, 0.917, 14.79], [3.375, 7.465, 6.186], [9.518, 6.581, 5.608], [6.446, 2.797, 12.262], [7.717, 8.217, 6.282], [4.077, 5.801, 9.6], [3.365, 7.484, 7.812], [2.111, 4.739, 6.332], [1.129, 7.984, 11.844], [8.258, 4.146, 8.793], [6.875, 0.624, 7.343], [3.033, 4.495, 7.627], [9.944, 7.774, 7.896], [5.934, 10.193, 13.697], [10.474, 2.527, 11.73], [5.924, 9.937, 6.795], [8.842, 2.826, 8.041], [9.702, 9.401, 9.936], [4.935, 7.755, 5.731], [0.576, 4.932, 6.83], [10.242, 9.147, 5.702], [0.552, 7.296, 10.465], [8.338, 10.26, 9.767], [5.696, 2.699, 9.393], [5.98, 1.523, 8.335], [8.485, 7.126, 10.148], [4.707, 0.694, 13.431], [9.444, 4.095, 9.98], [9.357, 0.27, 12.95], [1.67, 0.915, 8.558], [10.326, 1.927, 6.072], [8.086, 10.448, 8.188], [1.721, 4.111, 10.002], [6.427, 6.284, 13.819], [8.66, 3.302, 21.191], [9.196, 4.877, 16.804], [1.503, 4.622, 24.767], [7.147, 4.243, 20.551], [8.508, 6.067, 23.237], [10.079, 3.504, 19.097], [0.305, 1.295, 18.119], [10.275, 2.23, 20.667], [1.685, 3.27, 20.562], [0.86, 1.907, 15.862], [6.751, 2.231, 22.761], [10.317, 9.358, 20.76], [1.496, 2.178, 24.705], [5.066, 1.083, 21.133], [3.252, 3.474, 24.344], [6.915, 2.26, 19.266], [6.753, 3.481, 24.348], [10.297, 9.161, 18.773], [5.006, 9.872, 24.764], [1.733, 8.82, 18.045], [10.25, 7.474, 22.746], [3.236, 7.14, 20.494], [8.834, 0.691, 21.03], [2.391, 0.235, 17.137], [6.781, 7.53, 20.627], [2.918, 5.518, 16.786], [6.756, 10.201, 22.951], [8.509, 9.879, 24.762], [6.823, 0.223, 20.474], [3.256, 4.945, 22.952], [5.032, 6.475, 21.148], [10.22, 3.177, 17.175], [10.253, 10.2, 22.94], [8.309, 8.864, 20.603], [3.251, 2.224, 22.756], [1.345, 4.366, 17.463], [5.006, 0.815, 23.242], [10.256, 8.728, 24.33], [1.504, 0.812, 23.229], [10.245, 2.228, 22.75], [1.715, 7.25, 17.005], [8.05, 6.0, 21.135], [1.635, 6.089, 21.114], [8.504, 2.186, 24.713], [5.006, 6.063, 23.24], [7.656, 5.055, 18.727], [3.257, 8.726, 24.334], [6.766, 7.479, 22.755], [3.26, 7.472, 22.751], [3.258, 10.197, 22.943], [5.0, 4.624, 24.772], [0.986, 0.556, 21.023], [5.68, 9.187, 20.543], [1.506, 7.431, 24.699], [5.158, 3.86, 20.676], [3.77, 2.552, 20.536], [1.123, 4.924, 19.491], [8.516, 7.435, 24.712], [6.755, 4.951, 22.958], [0.266, 9.916, 16.396], [8.504, 0.819, 23.235], [1.505, 6.058, 23.233], [3.97, 1.872, 16.664], [4.999, 2.181, 24.718], [2.955, 5.775, 18.965], [5.011, 7.432, 24.71], [8.505, 4.629, 24.769], [10.255, 4.945, 22.948], [3.714, 2.04, 18.66], [6.761, 8.729, 24.34], [10.251, 3.475, 24.34], [1.507, 9.872, 24.754], [4.627, 6.691, 16.756], [2.064, 6.841, 12.583], [6.292, 4.456, 12.071], [4.035, 7.916, 13.858], [7.405, 0.126, 18.371], [5.316, 2.235, 13.218], [5.105, 7.814, 17.691], [5.834, 5.843, 12.531], [5.964, 1.636, 16.942], [0.937, 0.723, 16.83], [3.858, 8.397, 18.458], [9.997, 6.089, 18.922], [3.766, 3.742, 16.351], [1.797, 8.561, 20.101], [7.16, 1.62, 17.887], [8.796, 5.792, 17.988], [6.042, 7.252, 18.738], [3.272, 6.669, 13.544], [8.35, 7.126, 17.396], [4.264, 5.757, 12.599], [8.745, 9.186, 17.167], [7.978, 2.526, 12.697], [8.38, 2.102, 17.124], [6.186, 8.395, 14.63], [5.849, 8.831, 16.801], [8.532, 9.042, 14.896]]}, "structure_after_r2SCAN": {"cell_angstrom": [10.5, 10.5, 30.0], "elements": "Si O Si O O O O O O Si O O O O Si Si O Si O Si O O O O Si O Si Si O O Si O O Si Si Si O O O Si O Si O O O Si Si Si Si O O O O O O O O O O O Si Si O O Si O O Si O O O O O O O Hf Hf O O Hf O O O Hf O O Hf O Hf O O Hf O Hf O O Hf Hf O O Hf O O Hf O O O O Hf Hf Hf O O O O O Hf O Hf O O O O O O O O Hf Hf O O O Hf Hf Hf O O O O O O Hf Hf O O O O O O O P P O P O O O O P P O P O O Y O O Y O O", "tags": "00010100001101010001111001111001111101100101001000011001000111011110001111212111112121212121211111221211212122221112212222211211122122121222122211111111111111111111111111", "positions_angstrom": [[9.522, 5.212, 6.45], [1.116, 10.161, 7.661], [8.882, 2.516, 6.444], [2.157, 9.188, 11.38], [2.77, 6.05, 5.618], [3.014, 5.629, 14.411], [8.828, 3.955, 5.666], [6.67, 3.954, 9.016], [2.35, 8.626, 5.736], [1.227, 9.735, 6.071], [0.192, 8.245, 12.843], [8.16, 8.26, 12.455], [7.623, 1.512, 6.176], [4.308, 8.5, 9.969], [9.323, 7.994, 6.39], [3.192, 4.426, 9.233], [2.025, 3.406, 5.355], [4.542, 7.228, 8.901], [2.175, 1.933, 7.406], [3.466, 9.781, 10.63], [8.643, 1.045, 10.573], [0.589, 1.806, 9.361], [6.36, 6.75, 11.26], [5.944, 7.46, 8.082], [6.15, 8.318, 6.702], [4.229, 0.146, 11.763], [9.354, 9.079, 13.275], [9.945, 7.803, 9.5], [2.869, 0.309, 9.488], [8.635, 5.38, 7.818], [1.447, 2.0, 5.949], [7.18, 9.232, 10.284], [6.273, 2.114, 10.784], [7.578, 7.846, 11.019], [9.284, 1.494, 12.002], [0.346, 3.179, 10.23], [1.71, 0.561, 5.228], [4.2, 3.188, 9.544], [4.118, 0.524, 14.587], [3.375, 7.465, 6.186], [9.518, 6.581, 5.608], [6.605, 2.696, 12.241], [7.717, 8.217, 6.282], [4.082, 5.798, 9.583], [3.365, 7.484, 7.812], [2.111, 4.739, 6.332], [1.309, 7.894, 11.732], [8.258, 4.146, 8.793], [6.875, 0.624, 7.343], [3.033, 4.495, 7.627], [9.944, 7.774, 7.896], [6.226, 10.069, 13.317], [10.55, 2.498, 11.712], [5.924, 9.937, 6.795], [8.842, 2.826, 8.041], [9.769, 9.363, 9.925], [4.935, 7.755, 5.731], [0.576, 4.932, 6.83], [10.242, 9.147, 5.702], [0.721, 7.266, 10.333], [8.393, 10.206, 9.748], [5.721, 2.688, 9.406], [5.98, 1.523, 8.335], [8.63, 7.037, 10.098], [4.95, 0.53, 13.217], [9.457, 4.075, 9.976], [9.594, 0.137, 12.837], [1.67, 0.915, 8.558], [10.326, 1.927, 6.072], [8.086, 10.448, 8.188], [1.739, 4.099, 9.992], [6.625, 6.204, 13.697], [9.212, 2.857, 20.74], [9.706, 4.559, 16.383], [2.075, 4.177, 24.301], [7.688, 3.803, 20.148], [9.08, 5.622, 22.771], [10.597, 3.128, 18.652], [0.684, 0.916, 17.684], [10.819, 1.79, 20.189], [2.187, 2.862, 20.139], [1.381, 1.555, 15.477], [7.323, 1.786, 22.295], [10.879, 8.902, 20.382], [2.068, 1.734, 24.239], [5.609, 0.661, 20.659], [3.824, 3.03, 23.878], [7.41, 1.964, 18.819], [7.325, 3.036, 23.882], [10.879, 8.855, 18.39], [5.578, 9.428, 24.298], [2.271, 8.484, 17.733], [10.822, 7.029, 22.28], [3.808, 6.719, 20.074], [9.375, 0.235, 20.594], [2.827, -0.114, 16.828], [7.363, 7.077, 20.146], [3.391, 5.195, 16.437], [7.328, 9.756, 22.485], [9.081, 9.434, 24.296], [7.355, -0.192, 20.036], [3.828, 4.5, 22.486], [5.605, 6.033, 20.691], [10.694, 2.837, 16.736], [10.824, 9.756, 22.474], [8.877, 8.408, 20.042], [3.823, 1.779, 22.29], [1.84, 4.005, 17.021], [5.578, 0.371, 22.776], [10.828, 8.283, 23.864], [2.076, 0.368, 22.763], [10.817, 1.783, 22.284], [2.19, 6.922, 16.715], [8.626, 5.566, 20.698], [2.205, 5.649, 20.672], [9.076, 1.741, 24.247], [5.578, 5.619, 22.774], [8.177, 4.702, 18.329], [3.829, 8.282, 23.868], [7.338, 7.034, 22.289], [3.832, 7.028, 22.285], [3.83, 9.752, 22.477], [5.572, 4.18, 24.306], [1.555, 0.132, 20.574], [6.262, 8.748, 20.099], [2.077, 6.986, 24.234], [5.682, 3.437, 20.315], [4.289, 2.163, 20.17], [1.647, 4.521, 19.07], [9.088, 6.99, 24.246], [7.327, 4.507, 22.492], [0.722, 9.574, 15.925], [9.076, 0.375, 22.769], [2.077, 5.614, 22.767], [4.41, 1.615, 16.339], [5.571, 1.737, 24.252], [3.515, 5.337, 18.542], [5.583, 6.987, 24.244], [9.077, 4.185, 24.303], [10.827, 4.501, 22.482], [4.155, 1.719, 18.274], [7.333, 8.284, 23.874], [10.823, 3.03, 23.874], [2.079, 9.428, 24.289], [5.046, 6.508, 16.284], [2.304, 6.729, 12.323], [6.555, 4.349, 12.01], [4.238, 7.773, 13.634], [7.912, -0.161, 17.938], [5.456, 2.127, 13.171], [5.553, 7.484, 17.354], [6.047, 5.729, 12.422], [6.402, 1.307, 16.541], [1.392, 0.348, 16.426], [4.332, 7.987, 18.212], [10.531, 5.712, 18.514], [4.308, 3.484, 15.944], [2.286, 8.108, 19.776], [7.632, 1.324, 17.445], [9.313, 5.442, 17.593], [6.504, 6.79, 18.291], [3.484, 6.524, 13.315], [8.852, 6.79, 17.05], [4.488, 5.594, 12.416], [9.272, 8.854, 16.908], [8.107, 2.362, 12.714], [8.817, 1.824, 16.645], [6.398, 8.332, 14.439], [6.224, 8.642, 16.604], [8.734, 8.915, 14.747]]}, "notes_on_the_results": {"note": "This is one small cell. Its step scatters from cell to cell by 0.6 to 1.2 V, depending on the layer, so only the mean of many is a prediction. A state's shares are as the DFT code divides it among the atoms, and another division would give other shares. In 26 of the 114 cells in the mean, cutting 3 bonds or fewer would part the two films. The other 88 have a mean shift of −0.44 ± 0.13 V."}, "run_times": ["melt and quench of 2 cells with the learned potential PET-MAD, 64 runs (170 atoms): 2,610 to 5,539 s each on 4 vCPUs (AMD EPYC, Intel Xeon).", "r²SCAN relaxation, 128 runs (170 atoms): 126 to 662 s each on 16 vCPUs (AMD EPYC, Intel Xeon).", "HSE06 single point, 3 runs (170 atoms): 481 to 887 s each on 16 vCPUs (AMD EPYC, Intel Xeon)."]}